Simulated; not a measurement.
{"formula": "CaGeO3", "space_group": "Pnma", "property": "point defect", "of": {"defect": "F on O's site", "site": ["O", "4c", 0.4882, 0.25, 0.5676]}, "method": {"name": "r²SCAN supercell at one k-point, searched from several starting structures in PBEsol, corrected for its size, and set against HSE06's band edges", "program": "VASP 6.6.1, with our DFT code for the band edges and the permittivity, and pydefect 0.10.1 for the correction", "known_error": "Twenty donors' levels were 0.15 eV from measured ones on average, but the seven deeper than 0.1 eV were 0.4 off and the worst 1.4; formation energies were 0.5 eV off for Schottky and Frenkel pairs, nearly all in halides, and a like calculation of neutral oxygen vacancies was 0.8 eV off."}, "notes": ["Charges from +1 to −1 were calculated, in a supercell of 80 atoms whose images lie 10.5 Å apart. There, at one mean-value k-point, away from Γ, VASP relaxed eleven defect structures with PBEsol, and then, with r²SCAN, the best at each charge that the defect held. A relaxation stops, often at its first step in the second functional, once it is predicted to gain under 4 meV more in the first or 8 meV in the second, and that gain is counted. One that runs out of steps may have up to 50 meV left. The size correction (after Kumagai and Oba) uses a static permittivity of 17.1 to 19.0 by axis. Of two sites it is on the one that is lowest at a charge of +1, by 0.01 eV in PBEsol. Its other charges were started only there, and on another site its levels may differ.", "The remaining notes are on the crystal's structure and ground state.", "A real form can lie above another if it is made at high pressure or temperature. DFT can also misrank two forms, as r²SCAN puts rutile above anatase, and hcp Co above bcc.", "The gap in r²SCAN is typically 20 to 30% too narrow, by our tests."], "caution": "Some of these results are doubtful; see the notes after them.", "structure": {"cell": {"a": 5.285, "b": 7.449, "c": 5.261}, "sites": [["Ca", "4c", 0.035, 0.25, 0.493], ["Ge", "4a", 0, 0, 0], ["O", "4c", 0.4882, 0.25, 0.5676], ["O", "8d", 0.2145, 0.5351, 0.7136]], "relaxed_in": "r²SCAN", "starting_structure": "a calculated one from the Materials Project"}, "values": {"host_band_gap_eV": 3.88, "stable_charges": [1, 0], "transition_levels": [{"charges": "+1/0", "above_valence_band_eV": 3.86, "below_conduction_band_eV": 0.02, "kind": "shallow donor"}], "formation_energy_with_fermi_level_at_valence_band_top_eV": {"+1": -2.11, "0": 1.75}, "formation_energy_with_fermi_level_in_mid_gap_eV": -0.17, "growth_for_these_energies": {"favours_the_defect": "most", "chemical_potentials_from_elements_at_0_K_eV": {"F": -4.28, "O": -2.82}, "in_equilibrium_with": ["the phases into which the crystal would decompose, in its place", "elemental Ge", "solid Ca₂GeO₄ from the Materials Project", "solid CaF₂ from the Materials Project"]}}, "ground_state": {"method": "r²SCAN", "program": "our DFT code", "energy_above_hull_meV_per_atom": 65, "magnetic_order": "none"}, "notes_on_the_results": {"notes": ["Aligned by the mean electrostatic potential, HSE06's valence-band top lies 0.83 eV below r²SCAN's, and its conduction-band bottom 0.21 eV above r²SCAN's, whose gap is 2.85 eV with the supercell's settings. Unless it is said below, a deep level stays put while those edges move, so its depth changes by that edge's shift.", "The level (+1/0) is shallow: no deeper state of its electron was found by a search that began in PBEsol, and a hydrogen-like model with a calculated band mass of 0.51 free-electron masses binds it by roughly 0.021 eV.", "At a charge of +1, it has 2 Ge at 2.06 Å and 4 Ca at 2.35 to 2.99 Å, where O had 2 Ge at 1.90 Å and 4 Ca at 2.32 to 2.96 Å.", "These energies put the crystal 56 meV per atom above its competing phases of other formulas, so it is taken as level with them, which narrows the chemical potentials' range or fixes them.", "At a charge of −1 the extra electrons spread widely from each of the search's usual starting structures that settled in PBEsol, whose conduction band lies too low. So four distorted starting structures were relaxed again at a k-point where that band lies 0.58 eV higher. None gave a settled structure with those electrons localised in the gap. A DX centre isn't ruled out.", "F₂ and O₂ are taken as no richer than at 1000 K and 1 bar, and all else is at 0 K. With the Fermi level less than 2.11 eV above the valence-band top its energy is below zero, so it would form until it had pushed the Fermi level back. No growth is in equilibrium with so unstable a crystal. Its own atoms' chemical potentials are on average 0.06 eV higher than those that are used, and one element's may be many times that, which would shift the formation energies, but not the levels.", "Only the nearest neighbours are listed, so longer bonds may be left out. HSE06 often makes so wide a gap too narrow, by a few tenths of an eV or, in the widest, by over 2 eV, so levels may lie further from one edge or both than is given, and one just inside the true gap may be missed. The edges' error also passes into the formation energies of charged states, and of those with a shallow or localised carrier.", "The remaining notes are on the crystal's structure and ground state.", "The crystal lies 65 meV per atom above another structure of this formula, one from the Materials Project in space group I4_1/a."]}, "run_times": {"this_property": ["Our DFT code, r²SCAN single point (20 atoms, 54 k-points): 9 s on 4 vCPUs (AMD EPYC).", "Our DFT code, HSE06 single point (20 atoms, 54 k-points): 46 s on 16 vCPUs (AMD EPYC).", "Our DFT code, r²SCAN single point with band energies (20 atoms, 96 k-points, bands at 4 k-points): 15 s on 4 vCPUs (AMD EPYC).", "Our DFT code, r²SCAN DFPT Γ-point phonons, permittivity and Born charges with their ground state (20 atoms, 72 k-points, further k-points of its own for the field's response): 61 s on 16 vCPUs (AMD EPYC).", "pydefect, finite-size charge corrections, 13 runs: 2 s each on 4 vCPUs, summing to 26 s.", "Its runs, timed or not, include those on the perfect crystal, and any on an element, but not those behind its hull of competing phases."]}}